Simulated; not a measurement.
{"formula": "La6PdTe5", "space_group": "C2/m", "property": "electric field gradients and quadrupole couplings", "method": {"name": "r²SCAN+rVV10", "program": "our DFT code", "known_error": "In our tests on 74 crystals, 83 quadrupole couplings of various elements lay typically 10% from the measured ones, and within 25% four times in five, though small ones can be far off."}, "notes": ["The gradients are for atoms at rest. Vzz is the tensor's principal value of largest size. A coupling is the size of eQVzz/h, for the isotope's tabulated quadrupole moment Q (Stone, IAEA, INDC(NDS)-0833, 2021). A site's number counts its element's sites in the structure's order.", "Spin–orbit coupling is left out, which can move the gradients at and beside Te. In our tests it moved some heavy elements' by next to nothing, and Bi's in Bi₂Se₃ by over half.", "The gradient at Pd is what is left of large parts that cancel. In our repeats of gradients over 0.3 × 10²¹ V/m² that passed our other checks, our DFT code's and VASP's sizes differed by over a quarter at 3 of 36 sites of Pd and 12 of 55 of Pt."], "caution": "Some of these results are doubtful; see the notes after them.", "values": {"sites": {"La1": {"Vzz_1e21_V_per_m2": -3.13, "asymmetry": 0.04, "Vzz_axis": "along its bonds to Pd and Te", "isotope": "139La", "quadrupole_coupling_size_MHz": 15.6, "highest_NQR_line_MHz": 3.34}, "La2": {"Vzz_1e21_V_per_m2": -1.41, "asymmetry": 0.12, "Vzz_axis": "along its bonds to Pd and Te", "isotope": "139La", "quadrupole_coupling_size_MHz": 7.01, "highest_NQR_line_MHz": 1.5}, "Pd": {"Vzz_1e21_V_per_m2": -7.44, "asymmetry": 0.26, "isotope": "105Pd", "quadrupole_coupling_size_MHz": 119, "highest_NQR_line_MHz": 35.1}, "Te1": {"Vzz_1e21_V_per_m2": 6.87, "asymmetry": 0.03}, "Te2": {"Vzz_1e21_V_per_m2": 0.58, "asymmetry": 0.79}, "Te3": {"Vzz_1e21_V_per_m2": -3.47, "asymmetry": 0.13}}}, "structure": {"cell": {"a": 7.881, "b": 13.563, "c": 7.853, "beta": 109.78}, "sites": [["La", "4i", 0.236, 0, 0.7516], ["La", "8j", 0.2339, 0.1572, 0.2346], ["Pd", "2a", 0, 0, 0], ["Te", "2d", 0, 0.5, 0.5], ["Te", "4g", 0, 0.3356, 0], ["Te", "4h", 0, 0.1775, 0.5]], "relaxed_in": "r²SCAN+rVV10", "starting_structure": "a calculated one from the Alexandria database"}, "ground_state": {"method": "r²SCAN+rVV10", "program": "our DFT code", "energy_above_hull_meV_per_atom": 20, "magnetic_order": "none"}, "notes_on_the_results": {"notes": ["At Pd, Te1, Te2 and Te3, a coarser mesh of k-points may change the gradient by up to a quarter, or by 0.04 × 10²¹ V/m² where it is small."]}, "run_times": {"this_property": ["Our DFT code, r²SCAN+rVV10 single point with electric field gradients, 2 runs (12 atoms): 26 s (252 k-points) and 47 s (8×8×8 k-mesh) on 16 vCPUs (AMD EPYC)."]}}